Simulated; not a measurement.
{"formula": "ScZnGa", "space_group": "P6_3/mmc", "property": "optical response and colour of a metal", "method": {"name": "r²SCAN", "program": "dft", "known_error": "In our tests on 21 metals, its reflectance near 633 nm missed the measured one by 4 percentage points in the median, but by 19 to 28 in copper, TiN and AuAl₂, and in an earlier test by 38 in VN."}, "notes": ["The spectrum is that of independent particles, without local fields or spin–orbit coupling. The free electrons' damping isn't calculated, but taken as 0.1 eV. The transitions between bands are smeared by 0.1 eV, and their lifetimes, which would smooth peaks and dips, are left out.", "A reflectance is a flat surface's at normal incidence, and the colour is that of its mirror reflection in daylight. They and ε are means over polarisations. The film is free-standing and has that mean ε, and the sunlight is AM1.5G. The sphere is far smaller than the wavelength, and a value for a range is a mean over photon energy. The dip is the lowest clear local minimum from 390 to 750 nm, and its place is only rough.", "The lowest plasmon is taken as the first energy at which ε₁ rises through zero with an ε₂ under 2, or under 5 if that zero is sharp. The strongest peak of energy loss can lie far higher. Over 8 eV ε₁ often grazes zero, so the plasmon can be many eV wide, and another zero could have counted. Its energy hasn't been tested against measurement."], "caution": "The crystal's structure or ground state is in some doubt; see the notes after the results.", "structure": {"cell": {"a": 4.273, "c": 6.563}, "sites": [["Sc", "2a", 0, 0, 0], ["Zn", "2c", "1/3", "2/3", 0.25], ["Ga", "2d", "1/3", "2/3", 0.75]], "relaxed_in": "r²SCAN", "starting_structure": "a calculated one from the Alexandria database"}, "values": {"unscreened_plasma_energy_of_free_electrons_eV": 4.36, "least_unscreened_plasma_energy_over_polarisations_eV": 3.84, "polarisation_of_plasmon_and_onset": "across c", "lowest_plasmon_eV": 14.18, "interband_onset_eV": null, "reflectance_percent": {"450 nm": 41, "550 nm": 46, "633 nm": 48, "650 nm": 50}, "permittivity_at_633_nm": {"ε1": -0.29, "ε2": 14}, "dip_in_reflectance": {"wavelength_nm": 440, "reflectance_percent": 41}, "interband_ε2": {"0.5 eV": 66, "0.75 eV": 25, "1 eV": 20, "1.25 eV": 21, "1.5 eV": 20, "2 eV": 13, "3 eV": 14, "5 eV": 13}, "plasmonic_quality_−ε1/ε2_at_633_nm": 0.02, "colour_CIELAB": {"L*": 73, "a*": 1, "b*": 5, "C*": 5}, "sunlight_absorbed_by_an_opaque_piece_percent": 45, "daylight_through_a_10_nm_film_percent": 33, "width_of_hyperbolic_range_eV": 0.0, "absorption_of_a_small_sphere_in_water_um2_per_um3": {"400 to 700 nm": 16, "700 to 1350 nm": 6.5}, "mean_interband_ε2_from_800_to_2500_nm": 25}, "ground_state": {"method": "r²SCAN", "program": "dft", "energy_above_hull_meV_per_atom": 41, "magnetic_order": "none"}, "notes_on_the_results": {"notes": ["The free electrons' plasma energy is 4.36 eV (4.6 across c and 3.8 along c). The plasmon is given for light polarised across c, where the crystal conducts best. That polarisation's ε₁ first rises through zero at 1.00 eV, but with an ε₂ of 17 that is too damped to count as a plasmon. The lowest zero that is sharp, or has little loss, is the plasmon at 14.18 eV. By axis, the lowest plasmons are: none under 8 eV (a zero at 1.00 eV is too damped) across c and 7.26 eV (a zero at 0.26 eV is too damped) along c.", "Up to 8 eV, the mean ε₂ of the transitions between bands has a local peak of 16 at 3.5 eV. For light polarised across c, the ε₂ of the transitions between bands is already over 1 at 0.3 eV, the lowest energy that is looked at, so no onset is given. A clear window, in which it stays under 1 just above the plasmon, is looked for only where the plasmon lies under 5 eV.", "At 633 nm, by axis, ε is 1.7 + 13i across c and −4.4 + 15i along c. Depending on the polarisation, it reflects 45% across c and 55% along c, a contrast of 11 points by the unrounded values.", "The absorption of a small sphere of it in water has no strong, clear peak between 0.5 and 5 eV, but rises to 42 μm² per μm³ by 5 eV. The sphere's plasmon needs ε₁ near −3.5 and a small ε₂.", "From 1.01 eV to 1.65 eV, ε₁ is negative for one polarisation and positive for another, and that is the widest of several such stretches. But to count as hyperbolic it has to be larger in size than ε₂ in both, and no such range is 0.05 eV wide. Within that stretch it comes nearest at 1.48 eV, where ε is 4.7 + 21i across c and −10 + 19i along c.", "The remaining notes are on the crystal's structure and ground state.", "The crystal lies 41 meV per atom above another structure of this formula, one from our own calculations in space group P6_3mc."]}, "run_times": {"this_property": ["r²SCAN single point with independent-particle optics (6 atoms, 700 k-points, 42 empty bands, k·p interpolation between the k-points): 12 min on 4 vCPUs (AMD EPYC)."]}}